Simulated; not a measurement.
{"formula": "Tl2MnGeF6", "space_group": "Fm-3m", "property": "refractive index and optical absorption", "method": {"name": "r²SCAN+U by independent particles, moved to HSE06's gap, without excitons, local fields, phonons or spin–orbit coupling", "program": "dft", "known_error": "We have no test on magnets, and in our tests on 54 other crystals with direct gaps over 1.2 eV, it missed the refractive index measured below the gap by 3% on average."}, "notes": ["In a magnet one shift for all transitions is crude, and those within an ion's own shell, which colour many such crystals, are missing. Its magnetic order, with its orbitals, has less symmetry than the given structure, and so adds to any difference between polarisations. Domains, or warmth, would average that part out. If p, d or f levels of Tl form a band edge, spin–orbit coupling mixes them, which can brighten a weak or forbidden transition, though not one that parity forbids.", "Spin–orbit coupling, which is left out, narrows the band gap by an estimated 0.23 eV, and may move the onsets by as much.", "The onsets share the error of HSE06's gap. In our tests on 44 magnetic insulators of 3d metals, HSE06 missed the measured gap, mostly an edge of absorption, by 0.7 eV on average, and was usually too wide.", "The remaining notes are on the crystal's structure and ground state.", "In our tests on five chlorides and bromides, the gap in r²SCAN with a U was up to 1.5 eV too narrow. We have tested no fluoride, whose gap may be several eV too narrow.", "With spin–orbit coupling a gap in r²SCAN+U is usually too narrow, so it needn't be nearer the real one than the gap without.", "r²SCAN+U can choose the wrong magnetic order, or give one to a crystal that really has none."], "caution": "Some of these results are doubtful; see the notes after them.", "values": {"refractive_index_at_long_wavelengths": 1.86, "electronic_permittivity": 3.48, "refractive_index_at_589_nm": 1.91, "abbe_number": 23, "onset_of_direct_absorption_at_1_per_μm_eV": 3.61, "onset_above_band_gap_eV": 0.17, "onset_of_direct_absorption_at_10_per_μm_eV": 4.82, "direct_absorption_at_589_nm_per_μm": 0, "efficiency_of_an_ideal_solar_cell_0.5_μm_thick_by_direct_absorption_percent": 0.8}, "structure": {"cell": {"a": 8.67}, "sites": [["Tl", "8c", 0.25, 0.25, 0.25], ["Mn", "4a", 0, 0, 0], ["Ge", "4b", 0.5, 0.5, 0.5], ["F", "24e", 0.2434, 0, 0]], "relaxed_in": "r²SCAN+U (U = 1.7 eV on Mn)", "starting_structure": "a calculated one from the Open Quantum Materials Database"}, "ground_state": {"method": "r²SCAN+U", "program": "dft", "energy_above_hull_meV_per_atom": 139, "magnetic_order": "antiferromagnetic"}, "notes_on_the_results": {"notes": ["Every transition is moved up by 0.83 eV, which makes the least direct gap 3.61 eV, as in HSE06. The band gap in HSE06 is 3.44 eV, and without phonons nothing is absorbed between the two.", "The transition across r²SCAN+U's least direct gap is weak: its Kane energy 2|p|²/m is 0.16 eV, as a mean over polarisations. The first transition at that point whose mean Kane energy is 1 eV or more lies 2.51 eV higher.", "Up to 11 eV, the mean ε₂, smoothed by 0.1 eV, has peaks of 1.6 at 5.3 eV, 4.3 at 7.0 eV, 4.4 at 8.0 eV and 5.1 at 9.2 eV.", "The order of its spins splits polarisations that the given structure makes alike, so the spread of the onsets is unsure, and the birefringence may owe something to that order."]}, "run_times": {"this_property": ["HSE06 single point with band energies (20 atoms, 25 k-points, bands at 4 k-points, spin-polarised): 48 s on 16 vCPUs (Intel Xeon).", "r²SCAN+U single point with independent-particle optics (20 atoms, 108 k-points, 174 bands, k·p interpolation between the k-points, spin-polarised): 61 s on 16 vCPUs (Intel Xeon).", "r²SCAN+U single point with independent-particle optics (20 atoms, 108 k-points, 1 k-point for the optics, 44 empty bands, spin-polarised): 34 s on 16 vCPUs (Intel Xeon).", "Together these used 38 vCPU-minutes."]}}